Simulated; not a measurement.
{"formula": "ZnSn2F6", "space_group": "C2/m", "property": "spin–orbit splittings at the band edges", "method": {"name": "r²SCAN with spin–orbit coupling", "program": "dft", "known_error": "In our tests on 11 semiconductors with no atom heavier than tellurium, r²SCAN's split-off energies were typically 5% under the measured ones (in Carrier and Wei, arXiv:cond-mat/0403409), while its gaps are usually too narrow, and its spin splittings have had only one test against measurement (Sakano et al., arXiv:1205.3005)."}, "notes": ["The bands, and so the gap, were made self-consistent with spin–orbit coupling, with no atom moved.", "The crystal has an inversion, which with time reversal keeps every level twofold, so no band's spins are split.", "Coordinates of k are in the reciprocal axes of the conventional cell.", "The remaining notes are on the crystal's structure and ground state.", "The gap of a halide in r²SCAN+rVV10 is typically 25 to 35% too narrow, by our tests."], "values": {"r²SCAN_gap_without_the_coupling_eV": 3.84, "r²SCAN_gap_with_the_coupling_eV": 3.82, "valence_top_at": "near k = (1, 0.3, 0)", "conduction_bottom_at": "zone-boundary point k = (1, 0, 0)", "valence_spin_splitting_meV": 0, "valence_spin_splitting_coefficient_α_eV_Å": 0, "conduction_spin_splitting_meV": 0, "conduction_spin_splitting_coefficient_α_eV_Å": 0}, "structure": {"cell": {"a": 9.542, "b": 3.394, "c": 8.16, "beta": 102.99}, "sites": [["Zn", "2a", 0, 0, 0], ["Sn", "4i", 0.2133, 0, 0.6952], ["F", "4i", 0.1254, 0, 0.2323], ["F", "4i", 0.3522, 0, 0.5163], ["F", "4i", 0.3814, 0, 0.0386]], "relaxed_in": "r²SCAN+rVV10", "starting_structure": "a calculated one from the Alexandria database"}, "ground_state": {"method": "r²SCAN+rVV10", "program": "dft", "energy_above_hull_meV_per_atom": 104, "magnetic_order": "none"}, "notes_on_the_results": {"notes": ["Without the coupling, neither edge is a threefold level that lies clear of the other bands, so no split-off energy is given.", "The remaining notes are on the crystal's structure and ground state.", "Another structure of this formula, one from Alexandria in space group P2_1/c, lies 67 meV per atom below the crystal."]}, "run_times": {"this_property": ["r²SCAN single point, 2 runs (9 atoms): 5 s (80 k-points) and 11 s (384 k-points) on 4 vCPUs (AMD EPYC).", "r²SCAN single point with band energies, 2 runs (9 atoms, 80 k-points): 5 s (bands at 15 k-points) and 19 s (bands at 133 k-points) on 4 vCPUs (AMD EPYC).", "r²SCAN+SOC single point with band energies (9 atoms, 80 k-points, with a search for the band edges over many further k-points): 11 s on 16 vCPUs (AMD EPYC).", "Together these used 5.6 vCPU-minutes."]}}